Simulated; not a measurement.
{"material": "Fm-3m TbAs(100) on C2/m Hf₂Te(001)", "family": "joints between two conductors", "design": {"substrate": "Hf2Te", "film": "TbAs", "fit": 1}, "method": "One abrupt interface between two stoichiometric slabs in vacuum, at 0 K, with the film strained to the substrate. Indices are on the axes of each space group's standard setting. Each crystal was relaxed beforehand in r²SCAN+rVV10 in VASP. The learned potential PET-MAD ranked its faces and endings, and with D3 chose the arrangement, and but for magnetic metals and some other magnets set the film's thinning and inner displacements and each slab's far face, which DFT holds as they are. r²SCAN+rVV10 in our DFT code (PAW, 480 eV, dipole correction) relaxed up to 6 Å on each side of the interface, and the same atoms of each slab alone, for up to three pairs of endings. The values are those of the pair with the highest work of separation less the cost of its two cuts, which is the potential's less what the bare slabs gain in DFT.", "check_against_measurements": {"summary": "The works were compared with published values for 30 pairs. The 6 pairs of solid elements, whose values rest on estimated surface energies, were 0.27 J/m² off (root mean square), but the 24 of a metal on a carbide, nitride or boride, mostly measured as liquid drops and then raised by 28% (the median by which the solid metals' calculated surface energies exceed their liquids' measured surface tensions), were 1.3 J/m² too high on average, and their differences hardly beat predicting none (1.15 against 1.26 J/m²). The work functions of 41 faces, nearly all of elements, were 0.31 eV off, and 0.11 eV too low on average. Works between other compounds, and the distance, are unchecked. About a fifth of the library was added after this comparison: most of its magnets, ordered alloys and semimetals, every crystal of over 24 atoms, and those with Pr, Nd or a noble gas.", "properties": {"work of separation": {"bar": "missed, with an error in a change of 1.18 J/m², against a bar of 0.45 and 1.44 for predicting no change", "least_change_taken_as_resolved": "1.45 J/m²"}, "contact potential": {"bar": "missed, with an error in a change of 0.41 eV, against a bar of 0.30 and 0.82 for predicting no change", "least_change_taken_as_resolved": "0.45 eV"}}}, "known_limit": "Where our DFT code holds a lanthanide's 4f shell in the core, it uses pslibrary's PAW files with an added f projector. That projector was set by agreement with VASP, so a repeat in VASP isn't wholly independent.", "warnings": ["The 4f electrons of Tb are held in the core, as for a trivalent atom, by pslibrary's PAW files with an added f projector that was set by agreement with VASP.", "Nothing tests how far the two crystals would react in time, or whether this interface could be grown. Other faces, endings or oxygen contents can give very different values."], "caution": "Some of these results are doubtful; see the notes after them.", "substrate": {"formula": "Hf2Te", "space_group": "C2/m", "lattice_lengths_A": [15.157, 3.735, 10.036], "face": "(001)", "cells_in_the_ending": 1, "outer_planes_before_relaxing": "HfTe, Te at 0.7 Å, Hf at 2.2 Å, Hf at 2.6 Å", "on_the_relaxed_bare_face": "each element's outermost atom lies at a depth of 0.0 Å for Te and 0.4 Å for Hf", "bare_work_function_eV": 3.45}, "film": {"formula": "TbAs", "space_group": "Fm-3m", "lattice_lengths_A": [5.824, 5.824, 5.824], "face": "(100)", "cells_in_the_ending": 1, "outer_planes_before_relaxing": "TbAs, TbAs at 2.9 Å", "on_the_relaxed_bare_face": "each element's outermost atom lies at a depth of 0.0 Å for As and 0.1 Å for Tb", "note": "The lattice lengths are the unstrained crystal's, and the bare levels the strained film's.", "bare_work_function_eV": 4.04}, "fit": "8 cells of TbAs(100) on 5 of Hf₂Te(001), with [01-3] along [1-30], in 141.5 Å² and 184 atoms; the film is strained by +2.9% and +1.4% in the plane and −0.4% along its normal", "values": {"work_of_separation_J_per_m2": 0.92, "shortest_distance_across_A": 2.67, "contact_potential_eV": 0.6}, "standard_errors": {}, "definitions": {"work_of_separation_J_per_m2": "The energy to part the interface into two relaxed slabs, with the film still strained.", "shortest_distance_across_A": "The shortest distance between an atom of the substrate and one of the film.", "contact_potential_eV": "The film's work function less the substrate's, on the bare faces that join."}, "search": ["the learned potential PET-MAD, with D3's dispersion, relaxed 32 placings, and has a work of separation of 0.94 J/m² for this one", "Hf₂Te ends, before relaxing and in one cell of its face, in HfTe, Te at 0.7 Å, Hf at 2.2 Å, Hf at 2.6 Å", "TbAs ends, before relaxing and in one cell of its face, in TbAs, TbAs at 2.9 Å", "the potential has no spin, and was given Y in place of Tb"], "other_endings": [], "bonding": "shortest distance across 2.67 Å (As–Hf, the film's atom first); contacts within 1.17 times their covalent radii and 0.7 Å of both atoms' shortest: As–Hf 4.2 per nm² at 2.67–3.37 Å, Tb–Te 7.1 per nm² at 3.11–3.87 Å, Tb–Hf 3.5 per nm² at 3.24–3.74 Å", "structure": {"cell_A": [[-5.602, -7.578, 0.0], [13.071, -7.578, 0.0], [0.0, 0.0, 43.2]], "symbols": "Hf Te Te Hf Hf Hf Hf Hf Hf Te Te Hf Hf Te Te Hf Hf Hf Hf Hf Hf Te Te Hf Hf Te Te Hf Hf Hf Hf Hf Hf Te Te Hf Hf Te Te Hf Hf Hf Hf Hf Hf Te Te Hf Hf Te Te Hf Hf Hf Hf Hf Hf Te Te Hf Hf Te Te Hf Hf Hf Hf Hf Hf Te Te Hf Hf Te Te Hf Hf Hf Hf Hf Hf Te Te Hf Hf Te Te Hf Hf Hf Hf Hf Hf Te Te Hf Hf Te Te Hf Hf Hf Hf Hf Hf Te Te Hf Hf Te Te Hf Hf Hf Hf Hf Hf Te Te Hf Tb As Tb As Tb As Tb As Tb As Tb As Tb As Tb As Tb As Tb As Tb As Tb As Tb As Tb As Tb As Tb As Tb As Tb As Tb As Tb As Tb As Tb As Tb As Tb As Tb As Tb As Tb As Tb As Tb As Tb As Tb As Tb As", "substrate_atoms": 120, "positions_from_the_learned_potential_A": [[-0.0, -3.4, 7.47], [-1.87, -5.52, 7.07], [11.21, -8.82, 7.76], [0.0, -6.25, 9.29], [-1.87, -3.77, 9.73], [0.0, -1.32, 10.09], [-1.87, -6.35, 11.65], [-0.0, -3.9, 12.05], [11.2, -9.04, 12.45], [-0.0, -6.42, 13.91], [0.0, -2.1, 14.59], [-1.87, -4.31, 14.62], [0.0, -3.41, 17.17], [-1.87, -5.63, 17.19], [11.2, -8.89, 17.88], [-0.0, -6.27, 19.33], [-1.87, -3.83, 19.74], [0.0, -1.38, 20.14], [-1.85, -6.32, 21.68], [0.04, -3.85, 22.09], [11.21, -9.02, 22.48], [0.05, -6.25, 23.95], [0.17, -2.1, 24.63], [-1.82, -4.14, 24.66], [3.73, -3.4, 7.47], [1.87, -5.52, 7.07], [1.87, -1.24, 7.76], [3.73, -6.25, 9.29], [1.87, -3.77, 9.73], [-1.87, -8.9, 10.09], [1.87, -6.35, 11.65], [3.73, -3.9, 12.05], [1.87, -1.46, 12.45], [3.73, -6.42, 13.91], [-1.87, -9.68, 14.59], [1.87, -4.31, 14.62], [3.73, -3.41, 17.17], [1.87, -5.63, 17.19], [1.87, -1.31, 17.88], [3.73, -6.27, 19.33], [1.87, -3.83, 19.74], [-1.87, -8.95, 20.14], [1.9, -6.34, 21.68], [3.8, -3.89, 22.14], [1.9, -1.36, 22.44], [3.8, -6.48, 23.94], [-1.78, -9.54, 24.55], [2.13, -4.28, 24.6], [9.33, -10.98, 7.47], [7.47, -13.09, 7.07], [7.47, -8.82, 7.76], [-3.73, -6.25, 9.29], [7.47, -11.35, 9.73], [9.34, -8.9, 10.09], [7.47, -13.93, 11.65], [9.34, -11.48, 12.05], [7.47, -9.04, 12.45], [-3.73, -6.42, 13.91], [9.34, -9.68, 14.59], [7.47, -11.89, 14.62], [9.34, -10.99, 17.17], [7.47, -13.21, 17.19], [7.47, -8.89, 17.88], [-3.73, -6.27, 19.33], [7.47, -11.41, 19.74], [9.34, -8.95, 20.14], [7.48, -13.95, 21.74], [9.33, -11.5, 22.11], [7.38, -9.08, 22.45], [-3.63, -6.37, 24.08], [9.22, -9.69, 24.57], [7.49, -12.0, 24.7], [1.87, -10.98, 7.47], [5.6, -5.52, 7.07], [0.0, -8.82, 7.76], [7.47, -6.25, 9.29], [5.6, -3.77, 9.73], [1.87, -8.9, 10.09], [5.6, -6.35, 11.65], [1.87, -11.48, 12.05], [0.0, -9.04, 12.45], [7.47, -6.42, 13.91], [1.87, -9.68, 14.59], [5.6, -4.31, 14.62], [1.87, -10.99, 17.17], [5.6, -5.63, 17.19], [0.0, -8.89, 17.88], [7.47, -6.27, 19.33], [5.6, -3.83, 19.74], [1.87, -8.95, 20.14], [5.6, -6.39, 21.66], [1.82, -11.52, 22.16], [0.01, -8.89, 22.4], [7.32, -6.54, 24.03], [1.84, -9.51, 24.48], [5.59, -4.25, 24.77], [5.6, -10.98, 7.47], [9.34, -5.52, 7.07], [3.74, -8.82, 7.76], [5.6, -13.83, 9.29], [3.73, -11.35, 9.73], [5.6, -8.9, 10.09], [9.34, -6.35, 11.65], [5.6, -11.48, 12.05], [3.73, -9.04, 12.45], [5.6, -14.0, 13.91], [5.6, -9.68, 14.59], [3.73, -11.89, 14.62], [5.6, -10.99, 17.17], [9.34, -5.63, 17.19], [3.73, -8.89, 17.88], [5.6, -13.85, 19.33], [3.73, -11.41, 19.74], [5.6, -8.95, 20.14], [9.27, -6.4, 21.73], [5.56, -11.59, 22.05], [3.77, -9.05, 22.41], [5.54, -14.0, 24.03], [5.48, -10.0, 24.6], [3.38, -11.97, 24.73], [3.71, -4.96, 35.99], [-0.95, -9.69, 36.13], [-0.95, -9.7, 33.21], [3.71, -4.96, 33.18], [3.71, -4.95, 30.28], [0.92, -4.02, 30.35], [-1.04, -9.6, 27.54], [3.71, -4.87, 27.07], [5.58, -8.75, 35.99], [6.52, -5.91, 36.13], [6.52, -5.91, 33.21], [5.58, -8.75, 33.18], [5.57, -8.71, 30.36], [2.77, -7.8, 30.25], [6.6, -6.04, 27.53], [5.57, -8.67, 27.55], [1.84, -10.64, 35.99], [2.78, -7.8, 36.13], [2.78, -7.8, 33.21], [1.84, -10.64, 33.18], [1.84, -10.68, 30.29], [-0.95, -9.73, 30.34], [2.75, -7.78, 27.38], [1.85, -10.89, 27.3], [-1.89, -3.06, 35.99], [12.12, -7.8, 36.13], [12.12, -7.8, 33.21], [-1.89, -3.07, 33.18], [-1.9, -3.08, 30.29], [8.4, -9.68, 30.33], [12.13, -7.81, 27.43], [-1.92, -3.18, 27.39], [7.45, -12.54, 35.99], [8.38, -9.69, 36.13], [8.38, -9.7, 33.21], [7.45, -12.54, 33.18], [7.46, -12.53, 30.3], [4.66, -11.57, 30.37], [8.38, -9.61, 27.53], [7.47, -12.49, 27.35], [9.31, -6.85, 35.99], [4.65, -11.59, 36.13], [4.65, -11.59, 33.21], [9.31, -6.85, 33.18], [9.33, -6.82, 30.3], [6.5, -5.89, 30.34], [4.76, -11.5, 27.59], [9.37, -6.75, 27.33], [-0.02, -6.85, 35.99], [0.91, -4.01, 36.13], [0.91, -4.01, 33.21], [-0.02, -6.85, 33.18], [-0.02, -6.87, 30.31], [-2.84, -5.89, 30.34], [0.83, -3.99, 27.57], [-0.02, -6.88, 27.45], [1.84, -1.17, 35.99], [-2.82, -5.91, 36.13], [-2.82, -5.91, 33.21], [1.84, -1.17, 33.18], [1.83, -1.16, 30.35], [12.1, -7.79, 30.28], [-2.84, -6.01, 27.52], [1.81, -1.14, 27.55]], "relaxed_positions_A": [[-0.0, -3.4, 7.47], [-1.87, -5.52, 7.07], [11.21, -8.82, 7.76], [0.0, -6.25, 9.29], [-1.87, -3.77, 9.73], [0.0, -1.32, 10.09], [-1.87, -6.35, 11.65], [0.0, -3.9, 12.05], [11.2, -9.04, 12.45], [0.0, -6.42, 13.91], [0.0, -2.1, 14.59], [-1.87, -4.31, 14.62], [0.0, -3.41, 17.17], [-1.87, -5.63, 17.19], [11.2, -8.89, 17.88], [0.0, -6.27, 19.33], [-1.87, -3.83, 19.74], [0.0, -1.38, 20.14], [-1.86, -6.31, 21.7], [0.01, -3.85, 22.08], [11.23, -9.05, 22.51], [0.03, -6.21, 23.95], [0.15, -2.2, 24.65], [-1.97, -4.18, 24.7], [3.73, -3.4, 7.47], [1.87, -5.52, 7.07], [1.87, -1.24, 7.76], [3.73, -6.25, 9.29], [1.87, -3.77, 9.73], [-1.87, -8.9, 10.09], [1.87, -6.35, 11.65], [3.73, -3.9, 12.05], [1.87, -1.46, 12.45], [3.73, -6.42, 13.91], [-1.87, -9.68, 14.59], [1.87, -4.31, 14.62], [3.73, -3.41, 17.17], [1.87, -5.63, 17.19], [1.87, -1.31, 17.88], [3.73, -6.27, 19.33], [1.87, -3.83, 19.74], [-1.87, -8.95, 20.14], [1.9, -6.32, 21.69], [3.81, -3.92, 22.15], [1.89, -1.45, 22.46], [3.8, -6.55, 23.92], [-1.76, -9.54, 24.55], [2.21, -4.32, 24.6], [9.33, -10.98, 7.47], [7.47, -13.09, 7.07], [7.47, -8.82, 7.76], [-3.73, -6.25, 9.29], [7.47, -11.35, 9.73], [9.34, -8.9, 10.09], [7.47, -13.93, 11.65], [9.34, -11.48, 12.05], [7.47, -9.04, 12.45], [-3.73, -6.42, 13.91], [9.34, -9.68, 14.59], [7.47, -11.89, 14.62], [9.34, -10.99, 17.17], [7.47, -13.21, 17.19], [7.47, -8.89, 17.88], [-3.73, -6.27, 19.33], [7.47, -11.41, 19.74], [9.34, -8.95, 20.14], [7.49, -13.94, 21.73], [9.34, -11.53, 22.14], [7.37, -9.11, 22.46], [-3.65, -6.47, 24.05], [9.22, -9.62, 24.56], [7.63, -12.02, 24.77], [1.87, -10.98, 7.47], [5.6, -5.52, 7.07], [0.0, -8.82, 7.76], [7.47, -6.25, 9.29], [5.6, -3.77, 9.73], [1.87, -8.9, 10.09], [5.6, -6.35, 11.65], [1.87, -11.48, 12.05], [0.0, -9.04, 12.45], [7.47, -6.42, 13.91], [1.87, -9.68, 14.59], [5.6, -4.31, 14.62], [1.87, -10.99, 17.17], [5.6, -5.63, 17.19], [0.0, -8.89, 17.88], [7.47, -6.27, 19.33], [5.6, -3.83, 19.74], [1.87, -8.95, 20.14], [5.61, -6.39, 21.68], [1.81, -11.56, 22.16], [0.01, -8.95, 22.4], [7.31, -6.56, 24.03], [1.83, -9.51, 24.48], [5.57, -4.3, 24.75], [5.6, -10.98, 7.47], [9.34, -5.52, 7.07], [3.74, -8.82, 7.76], [5.6, -13.83, 9.29], [3.73, -11.35, 9.73], [5.6, -8.9, 10.09], [9.34, -6.35, 11.65], [5.6, -11.48, 12.05], [3.73, -9.04, 12.45], [5.6, -14.0, 13.91], [5.6, -9.68, 14.59], [3.73, -11.89, 14.62], [5.6, -10.99, 17.17], [9.34, -5.63, 17.19], [3.73, -8.89, 17.88], [5.6, -13.85, 19.33], [3.73, -11.41, 19.74], [5.6, -8.95, 20.14], [9.27, -6.38, 21.75], [5.59, -11.59, 22.07], [3.78, -9.13, 22.43], [5.57, -13.96, 24.02], [5.5, -10.08, 24.63], [3.3, -11.98, 24.78], [3.72, -4.97, 36.03], [-0.95, -9.71, 36.17], [-0.95, -9.71, 33.26], [3.72, -4.98, 33.23], [3.72, -4.96, 30.34], [0.93, -4.04, 30.39], [-1.03, -9.62, 27.57], [3.72, -4.9, 27.1], [5.59, -8.76, 36.03], [6.52, -5.92, 36.17], [6.52, -5.92, 33.26], [5.59, -8.76, 33.23], [5.58, -8.74, 30.39], [2.78, -7.81, 30.3], [6.59, -6.01, 27.58], [5.59, -8.67, 27.56], [1.85, -10.66, 36.03], [2.79, -7.81, 36.17], [2.79, -7.82, 33.26], [1.85, -10.66, 33.23], [1.85, -10.68, 30.34], [-0.94, -9.74, 30.38], [2.76, -7.83, 27.42], [1.88, -10.87, 27.34], [-1.88, -3.08, 36.03], [12.13, -7.81, 36.17], [12.13, -7.82, 33.26], [-1.88, -3.08, 33.23], [-1.9, -3.1, 30.34], [8.4, -9.7, 30.37], [12.15, -7.84, 27.44], [-1.91, -3.2, 27.41], [7.45, -12.55, 36.03], [8.39, -9.71, 36.17], [8.39, -9.71, 33.26], [7.45, -12.55, 33.23], [7.47, -12.54, 30.36], [4.66, -11.59, 30.41], [8.41, -9.61, 27.56], [7.48, -12.52, 27.4], [9.32, -6.87, 36.03], [4.66, -11.6, 36.17], [4.66, -11.6, 33.26], [9.32, -6.87, 33.23], [9.34, -6.85, 30.34], [6.51, -5.91, 30.38], [4.77, -11.51, 27.63], [9.37, -6.76, 27.35], [-0.01, -6.87, 36.03], [0.92, -4.03, 36.17], [0.92, -4.03, 33.26], [-0.01, -6.87, 33.23], [-0.0, -6.88, 30.37], [-2.82, -5.92, 30.39], [0.84, -4.02, 27.6], [-0.02, -6.9, 27.48], [1.85, -1.18, 36.03], [-2.81, -5.92, 36.17], [-2.81, -5.92, 33.26], [1.85, -1.19, 33.23], [1.84, -1.18, 30.38], [12.11, -7.81, 30.3], [-2.83, -6.02, 27.57], [1.83, -1.16, 27.56]], "largest_force_eV_per_A": 0.038}, "notes_on_the_results": {"warnings": ["TbAs has few states at its Fermi level, which its faces, strain or doping can therefore move, and it's calculated without spin–orbit coupling."]}, "run_times": ["structure search with the learned potential PET-MAD and D3 (184 atoms): 231 s on 16 vCPUs (AMD EPYC).", "r²SCAN+rVV10 relaxation of a slab in our DFT code, 3 runs (64 to 184 atoms): 28 to 1,043 s each on 16 vCPUs (AMD EPYC, Intel Xeon).", "r²SCAN+rVV10 single point of a slab in our DFT code (184 atoms): 1,225 s on 60 vCPUs (Intel Xeon).", "r²SCAN+rVV10 single point of a slab in our DFT code, 2 runs (64 to 120 atoms): 65 to 749 s each on 16 vCPUs (Intel Xeon)."]}